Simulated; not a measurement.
{"formula": "C2H6ClN3OS", "space_group": "P2_1/c", "property": "electric field gradients and quadrupole couplings", "method": {"name": "r²SCAN+rVV10", "program": "dft", "known_error": "In our tests on 74 crystals, 83 quadrupole couplings of various elements lay typically 10% from the measured ones, and within 25% four times in five, though small ones can be far off."}, "notes": ["The gradients are for atoms at rest. Vzz is the tensor's principal value of largest size. A coupling is the size of eQVzz/h, for the isotope's tabulated quadrupole moment Q (Stone, IAEA, INDC(NDS)-0833, 2021). A site's number counts its element's sites in the structure's order.", "Our tests had no ²H, and no ¹⁴N in a molecule. Where water or a CH₃, NH₃ or NH₄ group turns, a measured coupling is an average, and can be far smaller.", "The remaining notes are on the crystal's structure and ground state.", "In a crystal of molecules, the gap in r²SCAN+rVV10 was typically 35 to 45% narrower than by G₀W₀ in our tests."], "caution": "Some of these results are doubtful; see the notes after them.", "values": {"sites": {"C1": {"Vzz_1e21_V_per_m2": 1.74, "asymmetry": 0.64}, "C2": {"Vzz_1e21_V_per_m2": -2.64, "asymmetry": 0.04}, "H1": {"Vzz_1e21_V_per_m2": 3.37, "asymmetry": 0.14, "isotope": "2H", "quadrupole_coupling_size_MHz": 0.233, "highest_NQR_line_MHz": 0.183}, "H2": {"Vzz_1e21_V_per_m2": 2.83, "asymmetry": 0.08, "isotope": "2H", "quadrupole_coupling_size_MHz": 0.195, "highest_NQR_line_MHz": 0.15}, "H3": {"Vzz_1e21_V_per_m2": 3.17, "asymmetry": 0.17, "isotope": "2H", "quadrupole_coupling_size_MHz": 0.219, "highest_NQR_line_MHz": 0.174}, "H4": {"Vzz_1e21_V_per_m2": 2.78, "asymmetry": 0.14, "isotope": "2H", "quadrupole_coupling_size_MHz": 0.192, "highest_NQR_line_MHz": 0.151}, "H5": {"Vzz_1e21_V_per_m2": 3.64, "asymmetry": 0.12, "isotope": "2H", "quadrupole_coupling_size_MHz": 0.252, "highest_NQR_line_MHz": 0.196}, "H6": {"Vzz_1e21_V_per_m2": 3.52, "asymmetry": 0.13, "isotope": "2H", "quadrupole_coupling_size_MHz": 0.243, "highest_NQR_line_MHz": 0.19}, "O": {"Vzz_1e21_V_per_m2": -13.3, "asymmetry": 0.86, "isotope": "17O", "quadrupole_coupling_size_MHz": 8.21, "highest_NQR_line_MHz": 2.22}, "N1": {"Vzz_1e21_V_per_m2": -7.21, "asymmetry": 0.49, "isotope": "14N", "quadrupole_coupling_size_MHz": 3.56, "highest_NQR_line_MHz": 3.11}, "N2": {"Vzz_1e21_V_per_m2": -7.6, "asymmetry": 0.85, "isotope": "14N", "quadrupole_coupling_size_MHz": 3.76, "highest_NQR_line_MHz": 3.62}, "N3": {"Vzz_1e21_V_per_m2": -9.43, "asymmetry": 0.58, "isotope": "14N", "quadrupole_coupling_size_MHz": 4.66, "highest_NQR_line_MHz": 4.18}, "S": {"Vzz_1e21_V_per_m2": 18.4, "asymmetry": 0.72, "isotope": "33S", "quadrupole_coupling_size_MHz": 30.9, "highest_NQR_line_MHz": 16.7}, "Cl": {"Vzz_1e21_V_per_m2": -1.96, "asymmetry": 0.05, "Vzz_axis": "at 59° to the line to its nearest atom, an H", "isotope": "35Cl", "quadrupole_coupling_size_MHz": 3.87, "highest_NQR_line_MHz": 1.94}}}, "structure": {"cell": {"a": 4.923, "b": 8.693, "c": 14.036, "beta": 97.53}, "sites": [["C", "4e", 0.0176, 0.211, 0.0517], ["C", "4e", 0.1296, 0.5339, 0.334], ["H", "4e", 0.0442, 0.1727, 0.429], ["H", "4e", 0.1592, 0.0344, 0.7718], ["H", "4e", 0.2932, 0.1259, 0.5278], ["H", "4e", 0.3155, 0.6394, 0.5453], ["H", "4e", 0.3321, 0.6912, 0.7203], ["H", "4e", 0.407, 0.6618, 0.1639], ["O", "4e", 0.2937, 0.745, 0.6589], ["N", "4e", 0.1278, 0.1883, 0.4984], ["N", "4e", 0.2075, 0.6284, 0.4777], ["N", "4e", 0.2932, 0.529, 0.4133], ["S", "4e", 0.1441, 0.1602, 0.1681], ["Cl", "4e", 0.3942, 0.5509, 0.8509]], "relaxed_in": "r²SCAN+rVV10", "starting_structure": "a measured one from the Crystallography Open Database"}, "ground_state": {"method": "r²SCAN+rVV10", "program": "dft", "energy_above_hull_meV_per_atom": 189, "magnetic_order": "none"}, "notes_on_the_results": {"notes": ["Among the atoms of Cl, Vzz lies along 2 different directions.", "By Löwdin's projections, Cl's p orbital along the axis of Vzz holds 1.93 electrons, and the two across it 1.88 each on average. These counts move charge from anions to cations, so they compare only between sites with like neighbours, and to about 0.03 electron. In our tests an imbalance of under 0.2 electron followed the gradient poorly.", "Where the asymmetry is near 1, Vzz's sign and axis say little."]}, "run_times": {"this_property": ["r²SCAN+rVV10 single point with electric field gradients (56 atoms, 72 k-points): 24 s on 16 vCPUs (Intel Xeon).", "r²SCAN+rVV10 single point (56 atoms, 72 k-points): 28 s on 16 vCPUs (Intel Xeon).", "Together these used 14 vCPU-minutes."]}}